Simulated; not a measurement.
{"formula": "VNi14Si", "space_group": "P4/mmm", "property": "magnetic ground state among collinear orders", "method": {"name": "r²SCAN", "program": "dft", "known_error": "On metals of V to Ni other than oxides and halides in our tests, it told rightly whether a magnet has a net moment or is an antiferromagnet in 82 of 96, made strong magnets' net moments 14% too large on average, and gave moments to 13 of 22 that have no magnetic order. Its competing phases and elements may have used any of our builds. Put on one zero, their energies agreed within 0.13 meV per atom in nine of ten, but about one magnetic run in fifty ended in another state."}, "notes": ["The moments are spins alone, and a site's is that within a sphere whose radius is about 0.4 of its atom's shortest bond.", "A label such as Ni1 counts that element's sites, in the structure's order.", "Moments that are too large can reverse the polarisation's sign, as they do in iron.", "In our tests r²SCAN made most magnetic metals' net moments too large, a few by over half. A weak moment can be several times too large, and even a large one may not be real."], "caution": "Some of these results are doubtful; see the notes after them.", "values": {"magnetic_order": "ferrimagnetic", "kind_of_order_is_decided_in_this_method": true, "net_moment_μB_per_formula_unit": 6.05, "magnetisation_T": 0.42, "site_moments_μB": {"V": -0.6, "Ni1": 0.9, "Ni2": 0.75, "Ni3": 0.72, "Ni4": 0.24, "Ni5": 0.48}, "list_of_orders": [{"order": "the ground state's order (spins opposed in none of the Ni5–Ni5 pairs at 2.46 Å and all of the Ni5–V pairs at 2.46 Å)", "energy_meV_per_magnetic_atom": -3.5}, {"order": "spins opposed in half of the Ni5–Ni5 pairs at 2.46 Å (no moment on V and 0.2 to 0.9 μB on Ni)", "energy_meV_per_magnetic_atom": 19.0}, {"order": "parallel spins (0.2 μB on V and 0.2 to 0.7 μB on only 3/4 of the Ni)", "energy_meV_per_magnetic_atom": 30}]}, "structure": {"cell": {"a": 4.941, "c": 6.941}, "sites": [["V", "1a", 0, 0, 0], ["Ni", "1b", 0, 0, 0.5], ["Ni", "1d", 0.5, 0.5, 0.5], ["Ni", "2e", 0, 0.5, 0.5], ["Ni", "2f", 0, 0.5, 0], ["Ni", "8r", 0.2514, 0.2514, 0.2488], ["Si", "1c", 0.5, 0.5, 0]], "relaxed_in": "r²SCAN", "starting_structure": "a calculated one from the Alexandria database"}, "ground_state": {"method": "r²SCAN", "program": "dft", "energy_above_hull_meV_per_atom": 33}, "notes_on_the_results": {"notes": ["By their coarse meshes of k-points, the list's energies can be several meV off.", "The polarisation is averaged over about 0.1 eV, and is negative since it favours the minority spin.", "Spins are opposed in all of the Ni5–V pairs at 2.46 Å and in none of the Ni3–Ni5 pairs at 2.47 Å.", "This is the lowest state found from 72 collinear starts. The list's distances and energies, per magnetic atom, are from rougher runs with fewer k-points, on the structure relaxed from parallel spins. With the two compared states relaxed and with the full k-points, the lowest of them no longer lies lower. Some spins of a parallel start turned over by themselves, so there is no relaxed parallel state to compare with. The list leaves out further states, from +32 up. The atoms that count as magnetic here are all of the V and 6/7 of the Ni."]}}